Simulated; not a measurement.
{"formula": "Hg2CdS3", "space_group": "Cmc2_1", "property": "second-order optical susceptibility", "method": {"name": "r²SCAN perturbation theory to third order, for the electrons at low frequency with the ions held, on the structure from r²SCAN+rVV10", "program": "The DFT code, with our own scripts for the figures over directions", "known_error": "The error of these figures isn't known, since our tests against measurement counted no such run."}, "notes": ["The response has local fields but no excitons, and keeps r²SCAN's own gap, which is about 0.5 eV on its k-mesh, though a mesh can miss the band edges.", "The values leave out spin–orbit coupling."], "caution": "Some of these results are doubtful; see the notes after them.", "values": {"powder_d_pm_per_V": null, "largest_d_with_pump_and_harmonic_polarised_alike_pm_per_V": null}, "structure": {"cell": {"a": 12.475, "b": 7.204, "c": 6.789}, "sites": [["Hg", "8b", 0.1667, 0.1674, 0], ["Cd", "4a", 0, 0.3338, 0.4987], ["S", "4a", 0, 0.3359, 0.1254], ["S", "8b", 0.1655, 0.1673, 0.6227]], "relaxed_in": "r²SCAN+rVV10", "starting_structure": "a calculated one from the Alexandria database"}, "ground_state": {"method": "r²SCAN+rVV10", "program": "dft", "energy_above_hull_meV_per_atom": 32, "magnetic_order": "none"}, "notes_on_the_results": {"notes": ["This run failed a check, so its figures are only in these notes, as calculated, and aren't given as values. In r²SCAN+rVV10 the least direct gap is only 0.41 eV, under our limit of 0.7 eV, below which a response of third order depends strongly on the gap, and may not be converged.", "d = χ⁽²⁾/2 in pm/V, with x, y and z along a, b and c: d₃₃ = −78.0, d₃₂ = +21.5, d₃₁ = +19.5, and symmetry gives the rest.", "Kurtz and Perry's root mean square over orientations, as for a powder, is 33.3 pm/V. With the pump and its harmonic polarised alike, d reaches 78.0 pm/V, along c.", "The electrons' refractive index at low frequency is 2.821 for light polarised along a, 2.827 along b and 2.816 along c. Miller's ratio, the powder's d over the cube of the mean susceptibility of 6.96, is 0.099 pm/V. The run bounds its own numerical error at 0.03 pm/V in an entry of d.", "The remaining notes are on the crystal's structure and ground state.", "In r²SCAN+rVV10, a gap as narrow as this crystal's is often half the real one, or less."]}, "run_times": {"this_property": ["r²SCAN DFPT Raman tensors and χ⁽²⁾ with their ground state (12 atoms, 4×4×4 k-mesh, 392-point k-mesh for the density and further k-points of its own for the field's response): 23 min on 16 vCPUs (AMD EPYC)."]}}